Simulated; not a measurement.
{"formula": "LiCeIBr4", "space_group": "C2/m", "property": "orbital make-up of the electronic states", "method": {"name": "r²SCAN+rVV10, with Löwdin's projections of the states", "program": "our DFT code", "known_error": "In our tests on 61 crystals, our DFT code and VASP agreed within 0.05 eV on a centre and 1 point on a share nine times in ten, but another choice of orbitals often changes a share by 10 to 60% of itself, and typically moves a centre by 0.1 eV, or by 0.3 for an early metal's d and 0.7 for a metal's p."}, "notes": ["Our DFT code projects the states on free atoms' orbitals, made orthogonal by Löwdin's method, and our own script averages over energy, so counts and shares are approximate.", "A shell's centre is the mean energy of the middle 80% of its filled states, over all its element's atoms, and its marks are the means around their 10% and 90% points. Its count includes its share of the bonds, so a formally empty shell has one too.", "Energies are from the valence-band top, and states are counted down to −12 eV, or −17 for Ce 5d, I 5p and Br 4p. A shell may have gaps between its marks, so its centre is a mean and needn't be a level. Weight in a distant band can pull a mark far out, and the centre too.", "The shares of the highest filled and the lowest empty state are means over any states that are degenerate with them. Those within 0.3 eV can differ, since a flatter band nearby can outweigh that state.", "The rest of the states lies in shells that aren't named, such as most elements' outer s, or in no orbital, as between the atoms. Most metals' empty p shells aren't projected on, so their neighbours' counts and shares take in part of that weight.", "The d shell of Ce is wide enough to take in part of the neighbours' states, so its weight in the filled states can be too high.", "These states are calculated without spin–orbit coupling, which would split Br 4p, Ce 4f and I 5p.", "The remaining notes are on the crystal's structure and ground state.", "r²SCAN leaves the 4f electron of trivalent Ce at the Fermi level, which can make an insulator a metal. A partly filled 4f shell has several states in r²SCAN, and a calculation can end in one that is up to 0.1 eV per atom above the lowest."], "caution": "The crystal's structure or ground state is in some doubt; see the notes after the results.", "structure": {"cell": {"a": 9.584, "b": 9.221, "c": 11.353, "beta": 104.37}, "sites": [["Li", "4i", 0.0973, 0, 0.3616], ["Ce", "4i", 0.4392, 0, 0.7885], ["I", "4i", 0.2852, 0, 0.998], ["Br", "4i", 0.1777, 0, 0.6059], ["Br", "4i", 0.3777, 0, 0.3574], ["Br", "8j", 0.0524, 0.2035, 0.1976]], "relaxed_in": "r²SCAN+rVV10", "starting_structure": "a calculated one from the Alexandria database"}, "values": {"filled_shells": {"Ce 5d": {"electrons_per_atom": 2.0, "centre_eV": null, "lower_mark_eV": null, "upper_mark_eV": -1.1}, "Ce 4f": {"electrons_per_atom": 1.0, "centre_eV": -0.89, "lower_mark_eV": -1.8, "upper_mark_eV": -0.4}, "I 5p": {"electrons_per_atom": 5.1, "centre_eV": -1.15, "lower_mark_eV": -2.4, "upper_mark_eV": -0.3}, "Br 4p": {"electrons_per_atom": 5.4, "centre_eV": -1.59, "lower_mark_eV": -2.7, "upper_mark_eV": -0.6}}, "shares_within_0.3_eV_of_the_valence_band_top_percent": {"Br 4p": 50, "I 5p": 46, "Ce 4f": 3, "Ce 5d": 1, "the rest": 1}, "shares_within_0.3_eV_of_the_conduction_band_bottom_percent": {"Ce 4f": 96, "Br 4p": 3, "I 5p": 1}, "shares_of_the_highest_filled_state_percent": {"Br 4p": 60, "I 5p": 39, "Ce 4f": 1}, "shares_of_the_lowest_empty_state_percent": {"Ce 4f": 100}}, "ground_state": {"method": "r²SCAN+rVV10", "program": "our DFT code", "energy_above_hull_meV_per_atom": 144, "magnetic_order": "none"}, "notes_on_the_results": {"notes": ["Part of Ce 5d lies far down, among the s bands, which pull its lower mark down to −12.5 eV, and can pull its centre too, which comes out at −3.03 eV, so neither is given as a value.", "The remaining notes are on the crystal's structure and ground state.", "The crystal's relaxation moved far from the starting structure.", "At its size, the gap in r²SCAN+rVV10 is typically 20 to 40% too narrow, by our tests, and can be under half the real one.", "Its Ce comes out tetravalent, with no moment, which is doubtful in a compound without N, O, F or Cl: in our tests Ce was trivalent in all 30 such compounds that had a gap and a measured structure, though most of their formulas ask for that. So the real crystal, if it exists, may have moments on Ce, and then a narrower gap or none, whatever the method's usual error."]}, "run_times": {"this_property": ["Our DFT code, r²SCAN+rVV10 single point with density of states (14 atoms, 75 k-points, 405-point k-mesh for the density of states): 65 s on 16 vCPUs (Intel Xeon)."]}}